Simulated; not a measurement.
{"formula": "Pr3Mn2Sb3O14", "space_group": "R-3m", "property": "dielectric response", "method": {"name": "r²SCAN+U (U = 1.7 eV on Mn) finite displacements for the vibrations and the Born charges, by forces and Berry phases, and HSE06 perturbation theory for the electronic permittivity, at 0 K, in its magnetic order", "program": "our DFT code", "known_error": "In our tests of this method on magnetic insulators in which HSE06 gave a value, most of them with a U, the electronic permittivity was typically 5% from the measured one (12 crystals, whose mean errors reached 10%), and the static one typically 7% (15, many measured at room temperature, whose mean errors reached 21%), but no tested crystal had 4f in the core."}, "notes": ["The indices and the reflectance, at normal incidence, hold well below the gap and above the vibrations, and the polarisability is by Clausius and Mossotti's relation. A single permittivity is a mean over directions, and the single index and the reflectance follow from the mean electronic permittivity. The principal indices are listed lowest first, and the birefringence is their spread.", "Tensors have x along a and y in the plane of a and b, and a Born tensor is that of the atom at its site's listed position, with a row for each direction of the field. An element's sites are numbered in the structure's order.", "The listed frequencies are harmonic, at Γ and transverse, with each degenerate set given once, and a negative one is imaginary. Stability away from Γ wasn't calculated.", "The values leave out spin–orbit coupling.", "The remaining notes are on the crystal's structure and ground state.", "Pr is calculated as trivalent, with its 4f electrons held in the core, so their moment and levels are left out. Its PAW file is pslibrary's, regenerated with an added f projector that was set by agreement with VASP.", "Pr's filled 4f level can really lie above the anions' bands, and narrow the gap greatly.", "In our tests on oxides of divalent Mn or Ni, the gap in r²SCAN with a U was mostly too narrow, by up to 1.8 eV.", "The ground state's values with spin–orbit coupling are our DFT code's without it, plus the changes that VASP finds in r²SCAN+U, since our DFT code can't add it with our PAW files that hold 4f electrons in the core.", "r²SCAN+U can choose the wrong magnetic order, or give one to a crystal that really has none."], "caution": "Some of these results are doubtful; see the notes after them.", "structure": {"cell": {"a": 7.544, "c": 17.688}, "sites": [["Pr", "9d", 0.5, 0, 0.5], ["Mn", "3a", 0, 0, 0], ["Mn", "3b", 0, 0, 0.5], ["Sb", "9e", 0.5, 0, 0], ["O", "6c", 0, 0, 0.1133], ["O", "18h", 0.1314, 0.8686, 0.686], ["O", "18h", 0.1477, 0.8523, 0.4422]], "relaxed_in": "r²SCAN+U (U = 1.7 eV on Mn)", "starting_structure": "a calculated one from the Materials Project"}, "values": {"static_permittivity": null, "electronic_permittivity": 3.96, "ionic_permittivity": null, "refractive_index": 1.99, "principal_refractive_indices": [1.989, 1.989, 1.994], "birefringence": 0.004, "reflectance_below_the_gap": 0.11, "electronic_polarisability_Å3_per_formula_unit": 34.5, "static_permittivity_tensor": null, "electronic_permittivity_tensor": [[3.96, 0, 0], [0, 3.96, 0], [0, 0, 3.97]], "born_charges_e": [{"site": "Pr", "mean": 4.07, "tensor": [[3.76, 0, 0], [0, 4.4, 0.02], [0, 0.21, 4.05]]}, {"site": "Mn1", "mean": 2.51, "tensor": [[2.36, 0, 0], [0, 2.36, 0], [0, 0, 2.81]]}, {"site": "Mn2", "mean": 2.51, "tensor": [[2.64, 0, 0], [0, 2.64, 0], [0, 0, 2.25]]}, {"site": "Sb", "mean": 4.88, "tensor": [[5.02, 0, 0], [0, 5.04, 0.81], [0, 0.29, 4.58]]}, {"site": "O1", "mean": -2.56, "tensor": [[-2.6, 0, 0], [0, -2.6, 0], [0, 0, -2.47]]}, {"site": "O2", "mean": -2.26, "tensor": [[-2.11, -0.61, -0.14], [-0.61, -2.82, 0.08], [-0.11, 0.06, -1.85]]}, {"site": "O3", "mean": -2.2, "tensor": [[-2.05, -0.02, -0.06], [-0.02, -2.07, 0.03], [-0.09, 0.05, -2.48]]}], "infrared_active_frequencies_cm-1": [-71, 97, 113, 117, 133, 165, 165, 187, 197, 232, 268, 277, 295, 301, 316, 351, 363, 399, 420, 445, 483, 631, 633, 683], "permittivity_that_each_adds": null, "other_optical_frequencies_cm-1": [78, 158, 203, 262, 302, 310, 329, 352, 385, 411, 487, 494, 522, 572, 575, 691, 700, 749], "highest_polar_longitudinal_frequency_cm-1": 729}, "ground_state": {"method": "r²SCAN+U", "program": "our DFT code", "energy_above_hull_meV_per_atom": 0, "magnetic_order_without_4f_moments": "ferrimagnetic", "kind_of_order_is_decided_in_this_method": false}, "notes_on_the_results": {"notes": ["Perturbation theory here doesn't take r²SCAN with spin, so the electronic permittivity is HSE06's, on the same structure. The field's k-mesh was a little too coarse. So HSE06's response is corrected by half of the change that PBEsol+U shows from that mesh to a converged one, since HSE06's electronic permittivity changed by about that share in our tests. Uncorrected, the mean electronic permittivity is 3.93.", "The static permittivity is too unsure to count as a result. A vibration at Γ is imaginary, at 71i cm⁻¹, so in r²SCAN+U the crystal would distort, unless zero-point motion or heat holds it. The ions' response holds only at a minimum. Moving the atoms along the vibration at 71i cm⁻¹ would lower the space group to Cm or C2, or further, depending on how its components are combined. From the electrons and the real vibrations alone, the static permittivity would be 14.9 in the plane of a and b and 14.1 along c, with a mean of 14.6. That leaves out a polar vibration that came out imaginary or at zero, so a real crystal's value may be far higher for a field along that vibration's dipole.", "The lowest optical vibration's kinetic energy is 77% Mn and 11% Pr, and the highest one's 100% O.", "By site, the lowest vibration's kinetic energy is 76% Mn1 and 11% Pr.", "The structure's symmetry forbids piezoelectricity.", "For comparison, the crystal was relaxed again and calculated wholly in PBEsol, with a U of 3.9 eV on Mn. Its volume there is 0.3% smaller. Its gap on the k-mesh is then 1.27 eV. That gives a mean electronic permittivity of 4.61 and no firm static one, with the lowest vibration at 68i cm⁻¹. That relaxation, and any run in PBEsol with phonons or Berry phases, count in this record's times, but not in its values.", "The remaining notes are on the crystal's structure and ground state.", "The magnetic order is undecided, since the lowest states are too close to rank with confidence."]}, "run_times": {"this_property": ["Our DFT code, r²SCAN+U finite-difference Γ-point phonons with their ground state (22 atoms, 4×4×4 k-mesh, spin-polarised): 4.5 min on 16 vCPUs (AMD EPYC).", "Our DFT code, r²SCAN+U single point with Berry-phase polarisation (22 atoms, 4×4×4 k-mesh, spin-polarised): 32 s on 4 vCPUs (Intel Xeon).", "Our DFT code, r²SCAN+U single point with Berry-phase polarisation, 16 runs (22 atoms, 4×4×4 k-mesh, spin-polarised): 12 to 54 s each on 16 vCPUs, summing to 6.9 min.", "Our DFT code, HSE06 single point (22 atoms, 16 k-points, spin-polarised): 90 s on 16 vCPUs (AMD EPYC).", "Our DFT code, HSE06 DFPT permittivity and Born charges with their ground state (22 atoms, 16 k-points, spin-polarised): 6.9 min on 32 vCPUs (Intel Xeon).", "Our DFT code, PBEsol+U single point, 3 runs (22 atoms, spin-polarised): from 30 s (50 k-points) to 80 s (5×5×5 k-mesh) on 4 vCPUs, summing to 2.7 min.", "Our DFT code, PBEsol+U single point with band energies, 2 runs (22 atoms, 5×5×5 k-mesh, bands at 33 k-points, spin-polarised): 21 to 34 s each on 16 vCPUs.", "Our DFT code, PBEsol+U single point with band energies, 2 runs (22 atoms, 5×5×5 k-mesh, bands at 4 k-points, spin-polarised): 54 to 82 s each on 4 vCPUs.", "Our DFT code, PBEsol+U DFPT permittivity and Born charges with their ground state, 2 runs (22 atoms, spin-polarised): 54 s (16 k-points) and 3.6 min (80 k-points, 96-point k-mesh for the field's response in a reduced basis) on 16 vCPUs (AMD EPYC).", "Our DFT code, PBEsol+U relaxation (22 atoms, 50 k-points, spin-polarised, 7 steps): 51 s on 16 vCPUs (AMD EPYC).", "Our DFT code, PBEsol+U DFPT Γ-point phonons, permittivity and Born charges with their ground state (22 atoms, 80 k-points, 96-point k-mesh for the field's response in a reduced basis, spin-polarised): 31 min on 16 vCPUs (Intel Xeon).", "Together these used 17 vCPU-hours."]}}